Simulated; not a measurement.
{"property": "XPS core-level shifts at a defect", "host": "bixbyite In₂O₃", "formula": "In2O3", "space_group": "Ia-3", "defect": "C on a site of O next to F on a site of O", "symbol": "C_O–F_O(-1)", "charge": -1, "series": ["Core-level shifts of F in bixbyite In₂O₃", "Core-level shifts of the host's atoms around a guest on a site of O next to F on a site of O in bixbyite In₂O₃"], "method": "Every value is calculated by DFT, and not measured, in the plane-wave PAW program VASP 6.6.1. The cell has 160 sites, on a lattice from r²SCAN in our DFT code, with one mean-value k-point, a cutoff of 410 eV and the PAW files C, F, In_d and O. The start is the lowest state of this charge in an earlier search of many sites, shapes and spins, in r²SCAN and HSE06. Its relaxation is in the meta-GGA r²SCAN, as a closed shell. That state's bonds, charges and core levels are used to choose at most three atoms, within 5.5 Å of the defect. On that structure, r²SCAN, the screened hybrid HSE06 and the GGA PBEsol give each one's binding energy as the difference of two total energies (ΔSCF), without and with a whole core hole. Its electron leaves the cell, the valence electrons relax, and the atoms and the other core electrons are held. The hole has no spin, and there is no spin–orbit coupling. Such an energy holds a constant of the PAW file, so only its shift is given, from a reference in the same supercell. Our own code aligns each cell with the perfect one by its far atoms' core levels, and takes out the potential of a charged defect's images, as Kumagai and Oba's point charges (Phys. Rev. B 89, 195205) in the crystal's calculated static permittivity. Bader charges are from critic2, with the smooth valence density summed in the whole density's basins, so they can differ from all-electron ones. The warm-ups start from neutral atoms' density, which in a charged cell draws a harmless warning from VASP's mixer (BRMIX).", "definitions": "A positive shift is to a higher binding energy. It's that between two peaks of one sample, with one Fermi level, in the limit of few defects. A defect that moves the Fermi level also moves all the peaks together, which isn't counted. A charged defect's own potential is counted, with no screening by free carriers or by a nearby defect of the other sign. The initial-state part is from the Kohn–Sham core level in the ground state, and the screening part is the rest, which is negative where the electrons screen the hole better than at the reference. The final state is the one that an SCF with a closed shell reached, and there are no satellites, widths or intensities. Few atoms lie beside a dilute defect, so a shift doesn't show that its peak could be seen. A small v is a vacancy.", "lab_check": "This method missed its lab check, whose mark was a mean miss of 25%. On 36 shifts of a host's atom with one or two known bonds changed, r²SCAN's mean miss was 0.63 eV, or 56% of the measured shifts' mean size (59% in HSE06 and 52% in PBEsol). Of the 34 that were measured at 0.3 eV or more, it gave 33 the right sign and 1 almost no shift, but it gave the smaller shift of Si–H in silicon the wrong sign. All are lines of O, C, Si, Ge or As, so no metal's line was checked, and none was measured at a lone defect in a bulk crystal. They are of the same bond at a surface, at an interface or in a film, where its strain, screening and charge differ. Our shift was too large in 13 of the 14 where our defect was charged (mostly O–H), and too small in 15 of the 22 where it was neutral. On 6 shifts between two forms of a guest, mostly in heavily doped or implanted samples, r²SCAN's mean miss was 2.55 eV (89%), with every sign right. Most of that miss is from two shifts in SiO₂ between forms of opposite charge, which it made about 2.5 times too large.", "known_error": "In our tests in r²SCAN, a cell about twice as large moved 35 shifts at 16 charged defects by a mean 0.02 eV (1.5% of their mean size) and at most 0.08, and 12 shifts at 6 neutral ones by a mean 0.04 eV (6%) and at most 0.15, at a deep defect in silicon. A cutoff of 600 eV with harder PAW files for the light elements moved 20 shifts by a mean 0.01 eV (0.7%). Like atoms' core levels in the perfect cells differ by up to 0.04 eV, and mostly by under 0.01, so a shift of under 0.1 eV means little. Searching 61 defects again, with three times the random moves, found a lower state at 7 of their 183 stable charges (4%).", "lines": [{"line": "C 1s", "atom": "C1", "which": "the defect's own C", "neighbours_in_r²SCAN": "4 In at 2.12 to 2.16 Å", "Bader_charge_in_r²SCAN_e": -1.37, "against": "the line of C_O(+2) in the same crystal", "no_value": {"r²SCAN": "Its reference gave no value. With the core hole, the electrons didn't pass our tests of convergence."}}, {"line": "F 1s", "atom": "F2", "which": "the defect's own F", "neighbours_in_r²SCAN": "4 In at 2.20 to 2.66 Å and 2 O at 2.62 to 2.73 Å", "Bader_charge_in_r²SCAN_e": -0.82, "against": "the line of F_O(+1) in the same crystal", "shift_eV": {"r²SCAN": -1.23, "HSE06": -1.27, "PBEsol": -1.12}, "agreement_between_methods": "The three methods agree on the sign. They span 0.15 eV, or 12% of their mean size.", "parts_in_r²SCAN_eV": {"initial_state": -1.19, "screening": -0.04}, "alignment_and_images_included_in_r²SCAN_eV": -0.56, "reference_sites_in_r²SCAN": [{"neighbours": "4 In at 2.23 to 2.42 Å and 5 O at 2.75 to 2.84 Å", "Bader_charge_e": -0.81}]}, {"line": "In 3d", "atom": "In4", "which": "the In whose bonds the defect changes most, or one of several such, which is on or near a site of its own, 2.1 Å from the nearest part of the defect", "neighbours_in_r²SCAN": "1 C at 2.12 Å, 4 O at 2.12 to 2.32 Å and 1 F at 2.66 Å", "Bader_charge_in_r²SCAN_e": 1.68, "against": "the line of In on the same kind of site in the perfect crystal", "shift_eV": {"r²SCAN": -0.88, "HSE06": -0.93, "PBEsol": -0.76}, "shift_from_the_mean_line_of_all_its_sites_eV": {"r²SCAN": -0.87, "HSE06": -0.91, "PBEsol": -0.75}, "agreement_between_methods": "The three methods agree on the sign. They span 0.17 eV, or 20% of their mean size.", "parts_in_r²SCAN_eV": {"initial_state": -0.57, "screening": -0.31}, "alignment_and_images_included_in_r²SCAN_eV": -0.27, "reference_sites_in_r²SCAN": [{"share": 0.25, "neighbours": "6 O at 2.18 Å", "Bader_charge_e": 1.94, "shift_from_the_mean_eV": -0.04}, {"is_this_atom's": true, "share": 0.75, "neighbours": "6 O at 2.13 to 2.23 Å", "Bader_charge_e": 1.93, "shift_from_the_mean_eV": 0.01}]}], "structure_in_r²SCAN": {"shape": "One C lies on a 4-fold site of O, with 4 In at 2.12 to 2.16 Å. One F lies 0.36 Å from a 4-fold site of O, with 4 In at 2.20 to 2.66 Å and 2 O at 2.62 to 2.73 Å. Those two atoms are 3.01 Å apart.", "largest_force_eV_per_Å": 0.03, "nearest_and_most_shifted_atoms": {"columns": "atom, x, y and z (Å from the defect's middle), Bader charge (e), and initial-state shift (eV; C 1s, F 1s, In 3d and O 1s) from its own site in the perfect crystal, or for one of the defect's own atoms from its reference", "rows": ["C1 -1.475 -0.286 0.115 -1.37 -6.17", "F2 1.476 0.286 -0.115 -0.82 -1.19", "In3 -2.516 -1.398 -1.359 +1.71 -0.69", "In4 -0.104 -1.122 1.500 +1.68 -0.57", "In5 -0.459 1.134 -1.116 +1.69 -0.52", "In6 -2.536 1.063 1.433 +1.73 -0.66", "In7 2.611 1.124 1.569 +1.95 +0.03", "In8 2.642 -1.509 -0.737 +1.94 -0.02", "O9 3.964 -0.239 0.533 -1.28 -0.09", "O10 1.148 2.079 -2.152 -1.28 -0.18", "O11 1.541 -0.320 2.743 -1.28 -0.08", "O12 1.194 -2.557 0.514 -1.29 -0.18", "O13 -1.139 2.601 0.524 -1.29 -0.77", "O14 -1.155 -0.204 -2.845 -1.30 -0.89", "O15 3.516 -0.306 -2.240 -1.28 -0.11", "O16 -1.244 0.125 3.087 -1.30 -0.79", "O17 -3.574 -2.597 0.173 -1.29 -0.55", "O18 -3.930 0.188 -2.226 -1.29 -0.52"]}, "references": {"C_O(+2)": "One C lies between the sites, with 2 O at 1.28 to 1.31 Å and 2 In at 2.21 to 2.59 Å. A 4-fold site of O is empty, 2.30 Å from the C. Of the host's other atoms, these have drawn apart: In–O from 2.23 to 3.11 Å and O–In from 2.18 to 2.90 Å.", "F_O(+1)": "One F lies on a 4-fold site of O, with 4 In at 2.23 to 2.42 Å and 5 O at 2.75 to 2.84 Å."}, "primitive_cell_Å": ["5.0785 5.0785 5.0785", "5.0785 -5.0785 -5.0785", "-5.0785 5.0785 -5.0785"], "supercell_matrix": [[-1, 1, 0], [-1, -1, -2], [-1, -2, -1]], "nearest_image_Å": 14.4}, "run_times": ["r²SCAN relaxation in VASP, with core levels and a triplet's single point, 3 runs (160 atoms): 1,466 to 2,293 s each on 16 vCPUs (AMD EPYC).", "r²SCAN relaxation of the perfect cell in VASP, with core levels and Bader charges (160 atoms): 545 s on 16 vCPUs (AMD EPYC).", "r²SCAN single point in VASP, and its Bader charges in critic2, 4 runs (160 atoms): 414 to 965 s each on 16 vCPUs (AMD EPYC).", "r²SCAN single points without a core hole and with each, in VASP, from a semilocal warm-up, 5 runs (160 atoms): 810 to 5,791 s each on 16 vCPUs (AMD EPYC, Intel Xeon).", "r²SCAN single points without a core hole and with each, in VASP, from a semilocal warm-up (160 atoms): 2,080 s on 32 vCPUs (Intel Xeon).", "HSE06 single point without a core hole, in VASP, from a semilocal warm-up, 3 runs (160 atoms): 1,614 to 2,585 s each on 16 vCPUs (AMD EPYC, Intel Xeon).", "HSE06 single point with a core hole, in VASP, from a semilocal warm-up, 6 runs (160 atoms): 1,408 to 2,979 s each on 16 vCPUs (AMD EPYC, Intel Xeon).", "PBEsol single points without a core hole and with each, in VASP, from a semilocal warm-up, 4 runs (160 atoms): 446 to 1,126 s each on 16 vCPUs (AMD EPYC).", "PBEsol single point without a core hole, in VASP, from a semilocal warm-up (160 atoms): 215 s on 16 vCPUs (AMD EPYC)."]}